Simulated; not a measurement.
{"formula": "YCoSi2", "space_group": "Cmcm", "property": "Bader charges", "method": {"name": "r²SCAN, with Bader's analysis of the density", "program": "our DFT code", "known_error": "In our tests on over 100 crystals, our DFT code's and VASP's mean charges of an element differed by 0.01 e in the median, and by about 0.3 e at most, in perchlorates, where our DFT code's match a calculation with all the electrons."}, "notes": ["Sites are numbered by element in the order of the structure's list, and are given only where an element's atoms differ by 0.05 e or more.", "A Bader charge is not an oxidation state: in a salt it's usually smaller, and in an alloy it also counts how the atoms share the space.", "Our own script averages the atoms' charges, and gives any maximum of the density on a bond between two like atoms of a non-metal or metalloid to those atoms.", "Electrons between the atoms, as in an electride, count as an atom's unless the density has a maximum there."], "values": {"mean_charges_e": {"Y": 1.7, "Co": -1.04, "Si": -0.33}, "charges_of_unlike_sites_e": {"Si1": -0.74, "Si2": 0.07}, "mean_basin_volumes_Å3": {"Y": 14.6, "Co": 15.0, "Si": 17.4}}, "structure": {"cell": {"a": 4.024, "b": 16.178, "c": 3.957}, "sites": [["Y", "4c", 0, 0.1085, 0.25], ["Co", "4c", 0, 0.3205, 0.25], ["Si", "4c", 0, 0.4567, 0.25], ["Si", "4c", 0, 0.7501, 0.25]], "relaxed_in": "r²SCAN", "starting_structure": "a calculated one from the Materials Project"}, "ground_state": {"method": "r²SCAN", "program": "our DFT code", "energy_above_hull_meV_per_atom": 0, "magnetic_order": "none"}, "run_times": {"this_property": ["Our DFT code, r²SCAN single point with Bader charges (8 atoms, 672 k-points): 28 s on 4 vCPUs (AMD EPYC)."]}}